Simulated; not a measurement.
{"formula": "Sr4Fe3MoO12", "space_group": "P4/mmm", "property": "effective masses", "method": {"name": "r²SCAN+U without spin–orbit coupling or phonons, as the bare bands' conductivity masses, averaged over each edge's carriers at 300 K", "program": "The DFT code and BoltzTraP2 26.3.1", "known_error": "We have no test on magnets, whose masses depend strongly on the functional and the U."}, "notes": ["A carrier's mass is the harmonic mean over directions.", "The distance to the next band is the least at one k-point, among the states within 0.1 eV of the edge.", "A density-of-states mass is that of one band with both spins which would hold as many carriers.", "The moments are held in their order, which a real crystal may have lost at 300 K. Another order, even of nearly the same energy, can halve or double a heavy mass.", "The calculated cell is nearly 4 copies of a smaller one. That folds the bands, so the next band can be the same one, brought from another wavevector.", "These masses can depend strongly on the U, and with the same U two codes differed by a quarter in one of our tests. Real carriers in such a crystal may hop as small polarons, which are left out.", "The remaining notes are on the crystal's structure and ground state.", "In our tests on oxides, the gap in r²SCAN with a U missed measured ones by 0.5 eV on average, and was about as often too wide as too narrow.", "r²SCAN+U can choose the wrong magnetic order, or give one to a crystal that really has none."], "caution": "Some of these results are doubtful; see the notes after them.", "values": {"electron_mass_mₑ": 0.96, "electron_masses_by_direction_mₑ": {"in the ab plane": 2.3, "along c": 0.45}, "electron_density_of_states_mass_mₑ": 1.3, "effective_density_of_conduction_states_at_300_K_per_cm3": 3.8e+19, "distance_to_the_next_conduction_band_of_its_spin_eV": 1.45, "distance_to_the_conduction_bottom_of_the_other_spin_eV": 0.91, "hole_mass_mₑ": 0.85, "hole_masses_by_direction_mₑ": {"in the ab plane": 3.1, "along c": 0.35}, "hole_density_of_states_mass_mₑ": 1.6, "effective_density_of_valence_states_at_300_K_per_cm3": 4.9e+19, "distance_to_the_next_valence_band_of_its_spin_eV": 0.25, "distance_to_the_valence_top_of_the_other_spin_eV": 0.28}, "structure": {"cell": {"a": 5.517, "c": 7.929}, "sites": [["Sr", "4i", 0, 0.5, 0.236], ["Fe", "1a", 0, 0, 0], ["Fe", "1b", 0, 0, 0.5], ["Fe", "1c", 0.5, 0.5, 0], ["Mo", "1d", 0.5, 0.5, 0.5], ["O", "2g", 0, 0, 0.2476], ["O", "2h", 0.5, 0.5, 0.2606], ["O", "4j", 0.2577, 0.2577, 0], ["O", "4k", 0.2565, 0.2565, 0.5]], "relaxed_in": "r²SCAN+U (U = 2.5 eV on Fe and 2.7 eV on Mo)", "starting_structure": "a calculated one from the Materials Project"}, "ground_state": {"method": "r²SCAN+U", "program": "dft", "energy_above_hull_meV_per_atom": 8, "magnetic_order": "ferrimagnetic"}, "notes_on_the_results": {"notes": ["The gap of these bands, 0.31 eV, is well under HSE06's, 1.01, but HSE06 can overstate the gaps of such compounds, so either may be the nearer.", "The real crystal may be a metal, without these band edges."]}, "run_times": {"this_property": ["r²SCAN+U single point with band energies, 6 runs (20 atoms, 192 k-points, spin-polarised): from 17 s (bands at 32 k-points) to 56 s (bands at 320 k-points) on 16 vCPUs (AMD EPYC), summing to 3.5 min.", "BoltzTraP2, band interpolation and Boltzmann transport (20 atoms, 4 bands, 660 irreducible k-points): 15 s on 4 vCPUs (AMD EPYC).", "Together these used 58 vCPU-minutes."]}}